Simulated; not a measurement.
{"formula": "CeVO4", "space_group": "I4_1/amd", "property": "the elastic constants, and the bulk, shear and Young's moduli", "method": {"name": "small strains, starting from the crystal as relaxed in PBE+U (U = 2.4 eV on V)", "program": "our DFT code", "run_in": "PBE+U", "as_run": ["Our DFT code strained the relaxed crystal, in PBE+U."], "by_quantity": ["bulk modulus: PBE+U, Hill's mean"], "in_general": "The cell is strained slightly along each independent direction, its atoms are relaxed, and the elastic constants are read from the stresses, in the ground state's own method and magnetic order. The moduli are Hill's means for a dense polycrystal at 0 K. They say how a perfect crystal gives at first, and nothing of when it yields or breaks. Our DFT code, VASP or ABINIT gives the forces and stresses, and our own scripts fit the constants to them. Outside our DFT code they also relax the atoms, and they correct VASP's stress for its cutoff."}, "notes": ["Our DFT code strained the relaxed crystal, in PBE+U."], "caution": "Some of these results are doubtful; see the notes after them.", "values": {"bulk_modulus_in_GPa": 95, "shear_modulus_in_GPa": 40, "Young's_modulus_in_GPa": 106}, "structure": {"origin_choice": 2, "cell": {"a": 7.367, "c": 6.48}, "sites": [["Ce", "4a", 0, 0.75, 0.125], ["V", "4b", 0, 0.25, 0.375], ["O", "16h", 0, 0.0688, 0.2033]], "relaxed_in": "PBE+U (U = 2.4 eV on V)", "starting_structure": "a measured one from the Crystallography Open Database"}, "notes_on_the_results": {"notes": ["Elastic constants in GPa (atoms relaxed under strains of about 2%, x along a and y in the plane of a and b): C₁₁ = 170, C₁₂ = 13.1, C₁₃ = 67.2, C₃₃ = 269, C₄₄ = 38.9, C₆₆ = 12.7.", "A polycrystal, by Hill's mean: bulk modulus 94.8 GPa, shear modulus 40.3 GPa, Young's modulus 106 GPa, Poisson's ratio 0.31. The crystal is so anisotropic that the mean is only a rough guide, since Reuss's and Voigt's bounds put the shear modulus between 31.7 and 48.9 GPa."]}, "run_times": {"this_calculation": ["Our DFT code, PBE+U relaxation in a fixed cell for the elastic constants, 5 runs (12 atoms, 11×11×11 k-mesh, spin-polarised): from 47 s (2 steps) to 5.9 min (7 steps) on 16 vCPUs, summing to 20 min."]}}